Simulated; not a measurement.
{"formula": "MoO3", "space_group": "Pnma", "property": "the optical frequencies, with the atoms that move in each", "method": {"name": "lattice dynamics at Γ, starting from the crystal as relaxed in B3LYP", "program": "our DFT code", "run_in": "B3LYP", "as_run": ["Our DFT code calculated the vibrations at Γ by perturbation theory in B3LYP, for the relaxed crystal. The force constants come from a coarser k-mesh than usual, and are corrected by the change that r²SCAN shows between the two."], "in_general": "The harmonic frequencies at the zone centre of the primitive cell are calculated in the ground state's own method and magnetic order, for a metal or an insulator. They leave out the longitudinal shift, anharmonicity and the rest of the zone, so they can't show that a crystal is stable. Against 15 or more crystals' measurements, r²SCAN's and HSE06's highest frequency was typically 2 or 3% off, more if soft. Our DFT code gives the force constants, or VASP the forces on displaced atoms, from which our own scripts take them. The scripts impose the crystal's symmetry and the acoustic sum rule, and find the modes."}, "notes": ["Our DFT code calculated the vibrations at Γ by perturbation theory in B3LYP, for the relaxed crystal. The force constants come from a coarser k-mesh than usual, and are corrected by the change that r²SCAN shows between the two."], "caution": "Some of these results are doubtful; see the notes after them.", "structure": {"cell": {"a": 16.736, "b": 3.671, "c": 3.94}, "sites": [["Mo", "4c", 0.0901, 0.25, 0.0746], ["O", "4c", 0.0776, 0.25, 0.513], ["O", "4c", 0.1888, 0.25, 0.0318], ["O", "4c", 0.4431, 0.25, 0.4978]], "relaxed_in": "B3LYP", "starting_structure": "a measured one from the Crystallography Open Database"}, "values": {"lowest_optical_vibration_at_Γ_in_cm⁻¹": 12, "highest_vibration_at_Γ_without_the_longitudinal_shift_in_cm⁻¹": 1074}, "notes_on_the_results": {"notes": ["Optical vibrations at Γ in cm⁻¹, each with the element that has the largest share of its kinetic energy: 12 (67% Mo), 15 (67% Mo), 16 (67% Mo), 70 (70% Mo), 72 (70% Mo), 102 (72% Mo), 104 (74% Mo), 110 (69% Mo), 110 (69% Mo), 191 (100% O), 195 (100% O), 205 (93% O), 210 (95% O), 223 (97% O), 226 (97% O), 232 (98% O), 235 (98% O), 274 (70% O), 276 (71% O), 286 (81% O), 287 (81% O), 343 (87% O), 345 (85% O), 345 (85% O), 346 (88% O), 358 (95% O), 360 (95% O), 370 (91% O), 372 (90% O), 440 (80% O), 469 (87% O), 469 (87% O), 476 (83% O), 527 (97% O), 527 (97% O), 623 (98% O), 623 (98% O), 787 (90% O), 795 (90% O), 796 (90% O), 796 (90% O), 1032 (87% O), 1072 (85% O), 1072 (85% O), 1074 (85% O). In a polar crystal these are the transverse frequencies.", "The lowest frequency is too near zero to tell whether the crystal would distort, since for such a vibration a real one under 20 cm⁻¹ can't be told from an imaginary one.", "Each element's frequency in cm⁻¹, if one of its atoms moved in every primitive cell, all in step, with the other atoms held, as a root mean square over sites and directions: Mo 330 and O 518. That leaves out the forces between an atom and its own copies, the nearest 3.7 Å away, so an atom that moved alone could be far faster. The root mean square of all the frequencies at Γ, with the three acoustic ones as zero, is 478 cm⁻¹."], "on_the_method": {"caveats": ["The lowest frequency is too near zero to tell whether the crystal would distort, since for such a vibration a real one under 20 cm⁻¹ can't be told from an imaginary one."]}}, "run_times": {"this_calculation": ["Our DFT code, B3LYP DFPT Γ-point phonons with their ground state (16 atoms, 18 k-points): 16 min on 16 vCPUs (AMD EPYC).", "Our DFT code, r²SCAN DFPT Γ-point phonons with their ground state, 2 runs (16 atoms): 49 s (18 k-points) and 1.7 min (40 k-points) on 16 vCPUs (AMD EPYC).", "Together these used 4.9 vCPU-hours."]}}